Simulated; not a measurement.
{"formula": "Ba2PdAu3", "space_group": "Pmm2", "property": "electric field gradients and quadrupole couplings", "method": {"name": "r²SCAN", "program": "our DFT code", "known_error": "These runs use's own PAW data, which differ from the ground state's."}, "notes": ["The gradients are for atoms at rest. Vzz is the tensor's principal value of largest size. A coupling is the size of eQVzz/h, for the isotope's tabulated quadrupole moment Q (Stone, IAEA, INDC(NDS)-0833, 2021). A site's number counts its element's sites in the structure's order.", "Spin–orbit coupling is left out, which can move the gradients at and beside Au. In our tests it moved some heavy elements' by next to nothing, and Bi's in Bi₂Se₃ by over half."], "caution": "Some of these results are doubtful; see the notes after them.", "structure": {"cell": {"a": 4.277, "b": 4.748, "c": 8.238}, "sites": [["Ba", "1a", 0, 0, 0], ["Ba", "1b", 0, 0.5, 0.4864], ["Pd", "1c", 0.5, 0, 0.3224], ["Au", "1c", 0.5, 0, 0.6503], ["Au", "1d", 0.5, 0.5, 0.1657], ["Au", "1d", 0.5, 0.5, 0.8271]], "relaxed_in": "r²SCAN", "starting_structure": "a calculated one from the Alexandria database"}, "values": {"sites": {"Ba1": {"Vzz_1e21_V_per_m2": -3.33, "asymmetry": 0.53, "isotope": "137Ba", "quadrupole_coupling_size_MHz": 19.0, "highest_NQR_line_MHz": 9.95}, "Ba2": {"Vzz_1e21_V_per_m2": -2.67, "asymmetry": 0.64, "isotope": "137Ba", "quadrupole_coupling_size_MHz": 15.2, "highest_NQR_line_MHz": 8.13}, "Pd": {"Vzz_1e21_V_per_m2": 8.1, "asymmetry": 0.01, "isotope": "105Pd", "quadrupole_coupling_size_MHz": 129, "highest_NQR_line_MHz": 38.8}, "Au1": {"Vzz_1e21_V_per_m2": 26.9, "asymmetry": 0.28, "Vzz_axis": "along a", "isotope": "197Au", "quadrupole_coupling_size_MHz": 356, "highest_NQR_line_MHz": 181}, "Au2": {"Vzz_1e21_V_per_m2": 29.7, "asymmetry": 0.28, "Vzz_axis": "along a", "isotope": "197Au", "quadrupole_coupling_size_MHz": 393, "highest_NQR_line_MHz": 199}, "Au3": {"Vzz_1e21_V_per_m2": 26.4, "asymmetry": 0.02, "Vzz_axis": "along a", "isotope": "197Au", "quadrupole_coupling_size_MHz": 349, "highest_NQR_line_MHz": 174}}}, "ground_state": {"method": "r²SCAN", "program": "our DFT code", "energy_above_hull_meV_per_atom": 18, "magnetic_order": "none"}, "notes_on_the_results": {"notes": ["By Löwdin's projections in our DFT code, Au1's d orbitals hold 9.75 electrons, and dxy + dx²−y² − (dxz + dyz)/2 − dz² is −0.01, with z along the axis of Vzz; Au2's d orbitals hold 9.73 electrons, and dxy + dx²−y² − (dxz + dyz)/2 − dz² is −0.01, with z along the axis of Vzz; Au3's d orbitals hold 9.75 electrons, and dxy + dx²−y² − (dxz + dyz)/2 − dz² is −0.01, with z along the axis of Vzz. These counts move charge from anions to cations, so they compare only between sites with like neighbours, and to about 0.03 electron. A positive imbalance makes Vzz more positive, but uneven p orbitals, which aren't counted, often outweigh it.", "The gradient at Pd is what is left of large parts that cancel. In our repeats of gradients over 0.3 × 10²¹ V/m² that passed our other checks, our DFT code's and VASP's sizes differed by over a quarter at 3 of 36 sites of Pd.", "The gradient at Au1, Au2 and Au3 is less sure than the known error says. Those of linear gold(I) were 11 to 38% too small, and those of square-planar gold(III) up to 1.9 mm/s off, most of all where the measured one is near zero.", "At Ba1, Ba2 and Pd, a coarser mesh of k-points may change the gradient by up to a quarter, or by 0.04 × 10²¹ V/m² where it is small."]}, "run_times": {"this_property": ["Our DFT code, r²SCAN single point with electric field gradients (6 atoms, 2,352 k-points): 2.4 min on 4 vCPUs (Intel Xeon).", "Our DFT code, r²SCAN single point with electric field gradients on a coarser k-mesh as a check (6 atoms, 1,100 k-points): 68 s on 4 vCPUs (Intel Xeon).", "Our DFT code, r²SCAN single point (6 atoms, 540 k-points): 27 s on 4 vCPUs (AMD EPYC).", "Together these used 16 vCPU-minutes."]}}